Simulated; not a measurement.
{"formula": "MnS2", "space_group": "Pa-3", "property": "the elastic constants, and the bulk, shear and Young's moduli", "method": {"name": "small strains, starting from the crystal as relaxed in r²SCAN", "program": "VASP 6.6.1", "run_in": "r²SCAN", "as_run": ["VASP strained the relaxed crystal, in r²SCAN."], "in_general": "The cell is strained slightly along each independent direction, its atoms are relaxed, and the elastic constants are read from the stresses, in the ground state's own method and magnetic order. The moduli are Hill's means for a dense polycrystal at 0 K. They say how a perfect crystal gives at first, and nothing of when it yields or breaks. Our DFT code, VASP or ABINIT gives the forces and stresses, and our own scripts fit the constants to them. Outside our DFT code they also relax the atoms, and they correct VASP's stress for its cutoff."}, "notes": ["VASP strained the relaxed crystal, in r²SCAN."], "values": {"bulk_modulus_in_GPa": 66, "shear_modulus_in_GPa": 39, "Young's_modulus_in_GPa": 98}, "structure": {"cell": {"a": 6.056}, "sites": [["Mn", "4a", 0, 0, 0], ["S", "8c", 0.4004, 0.4004, 0.4004]], "relaxed_in": "r²SCAN", "starting_structure": "a measured one from the Crystallography Open Database"}, "notes_on_the_results": {"notes": ["Elastic constants in GPa (atoms relaxed under strains of about 1%, averaged over magnetic domains): C₁₁ = 122, C₁₂ = 38.6, C₄₄ = 37.7.", "A polycrystal, by Hill's mean: bulk modulus 66.5 GPa, shear modulus 39.3 GPa, Young's modulus 98.4 GPa, Poisson's ratio 0.25."]}, "run_times": {"this_calculation": ["The learned potential PET-OMat, finite-difference Hessian to precondition DFT's relaxation, 7 runs (24 atoms): 10 to 12 s each on 4 vCPUs (Intel Xeon), summing to 79 s.", "VASP, r²SCAN relaxation in a fixed cell for the elastic constants, 6 runs (24 atoms, 48 k-points, spin-polarised): from 23 min (3 steps) to 40 min (4 steps) on 32 vCPUs, summing to 3.0 h.", "VASP, r²SCAN relaxation in a fixed cell for the elastic constants (24 atoms, 48 k-points, spin-polarised, 2 steps): 17 min on 16 vCPUs (Intel Xeon).", "Together these used 100 vCPU-hours."]}}